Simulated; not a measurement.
{"formula": "Cu2Sb", "space_group": "P4/nmm", "property": "surface energy and work function", "of": {"face": "(0 0 1)", "termination": "Sb, with Cu at 0.20 Å beneath it as cut"}, "method": {"name": "r²SCAN on a slab", "program": "dft", "known_error": "In our r²SCAN tests, work functions were 0.2 eV too low on average and up to 0.7 (37 faces of 16 crystals), and five elements' mean surface energies within 21% of measurement; compounds' are untested."}, "notes": ["The surface stress is rough: in our test on one face of a metal, it went from 0.8 to 1.9 N/m with the mesh and the thickness.", "The cut breaks 12.5 Cu–Sb (2.64 Å) bonds per nm², for the two new faces together.", "The slab is bare and stoichiometric. A learned potential (PET-OMat) chose its cut and starting positions, from which r²SCAN relaxed it. A reconstruction may have been missed, and no other thickness was tried.", "The values leave out spin–orbit coupling."], "values": {"surface_energy_J_per_m2": 0.49, "work_function_eV": 4.57, "tensile_surface_stress_averaged_over_directions_N_per_m": 2.0, "outer_atoms_move_out_from_slab_middle_A": {"Sb": 0.1}}, "structure": {"origin_choice": 2, "cell": {"a": 3.999, "c": 6.057}, "sites": [["Cu", "2a", 0.75, 0.25, 0], ["Cu", "2c", 0.25, 0.25, 0.2654], ["Sb", "2c", 0.25, 0.25, 0.7016]], "relaxed_in": "r²SCAN", "starting_structure": "a measured one from the Crystallography Open Database", "slab": {"atoms": 18, "thickness_A": 18.2, "surface_cell": {"a": 4.0, "b": 4.0, "gamma": 90.0}}}, "ground_state": {"method": "r²SCAN", "program": "dft", "energy_above_hull_meV_per_atom": 31, "magnetic_order": "none"}, "run_times": {"this_property": ["The learned potential PET-OMat, first guess at the structure, which DFT may not use (6 atoms): 10 s on 4 vCPUs (AMD EPYC).", "The learned potential PET-OMat, screening and relaxations of candidate slabs, 3 runs (at most 112 atoms): from 40 s (1 face) to 5.4 min (12 faces) on 16 vCPUs, summing to 7.0 min.", "r²SCAN relaxation in a fixed cell (18 atoms, 100 k-points, cell with vacuum, 4 steps): 25 s on 4 vCPUs (Intel Xeon 6975P-C).", "r²SCAN relaxation in a fixed cell, 3 runs (cell with vacuum): from 57 s (24 atoms, 60 k-points, 4 steps) to 2.0 min (30 atoms, 50 k-points, 4 steps) on 16 vCPUs (Intel Xeon), summing to 3.9 min.", "r²SCAN single point, 4 runs: from 23 s (6 atoms, 2,156 k-points) to 88 s (6 atoms, 2,240 k-points) on 4 vCPUs (Intel Xeon), summing to 3.4 min.", "r²SCAN single point, 3 runs (cell with vacuum): from 34 s (24 atoms, 126 k-points) to 2.3 min (30 atoms, 112 k-points) on 16 vCPUs (Intel Xeon), summing to 4.1 min.", "Together these used 4.2 vCPU-hours.", "These runs were for 4 cuts of its faces together."]}}